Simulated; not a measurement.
{"formula": "Ca2CoPdO5", "space_group": "Cmc2_1", "property": "effective masses", "method": {"name": "r²SCAN+U without spin–orbit coupling or phonons, as the bare bands' conductivity masses, averaged over each edge's carriers at 300 K", "program": "The DFT code and BoltzTraP2 26.3.1"}, "notes": ["A carrier's mass is the harmonic mean over directions.", "The distance to the next band is the least at one k-point, among the states within 0.1 eV of the edge.", "The masses are averaged over magnetic domains.", "The moments are held in their order, which a real crystal may have lost at 300 K. Another order, even of nearly the same energy, can halve or double a heavy mass.", "Values are capped at 50 mₑ. A heavier mass is only rough, and the interpolation's noise can make it far too light.", "These masses can depend strongly on the U, and with the same U two codes differed by a quarter in one of our tests. Real carriers in such a crystal may hop as small polarons, which are left out.", "The remaining notes are on the crystal's structure and ground state.", "In our tests on oxides, the gap in r²SCAN with a U missed measured ones by 0.5 eV on average, and was about as often too wide as too narrow.", "r²SCAN+U can choose the wrong magnetic order, or give one to a crystal that really has none."], "caution": "Some of these results are doubtful; see the notes after them.", "values": {"electron_mass_mₑ": 0.87, "electron_masses_by_direction_mₑ": {"along a": 0.49, "along c": 0.72, "along b": "over 50"}, "electron_density_of_states_mass_mₑ": 3.1, "effective_density_of_conduction_states_at_300_K_per_cm3": 1.4e+20, "distance_to_the_next_conduction_band_of_its_spin_eV": 0.43, "hole_mass_mₑ": 6.8, "hole_masses_by_direction_mₑ": {"along c": 3.8, "along a": 10, "along b": 12}, "hole_density_of_states_mass_mₑ": 9.3, "effective_density_of_valence_states_at_300_K_per_cm3": 7.1e+20, "distance_to_the_next_valence_band_of_its_spin_eV": 0.0}, "structure": {"cell": {"a": 3.183, "b": 13.846, "c": 9.478}, "sites": [["Ca", "4a", 0, 0.1113, 0], ["Ca", "4a", 0, 0.1248, 0.4039], ["Co", "4a", 0, 0.4777, 0.2236], ["Pd", "4a", 0, 0.2217, 0.6848], ["O", "4a", 0, 0.079, 0.6523], ["O", "4a", 0, 0.2749, 0.0485], ["O", "4a", 0, 0.2893, 0.32], ["O", "4a", 0, 0.3724, 0.6967], ["O", "4a", 0, 0.4979, 0.4232]], "relaxed_in": "r²SCAN+U (U = 2.3 eV on Co)", "starting_structure": "a calculated one from the Alexandria database"}, "ground_state": {"method": "r²SCAN+U", "program": "dft", "energy_above_hull_meV_per_atom": 76, "magnetic_order": "antiferromagnetic"}, "notes_on_the_results": {"notes": ["Electrons: 0.49 mₑ along a, 0.72 along c and 160 along b, with a harmonic mean of 0.87. Their density-of-states mass, with all bands and valleys, is 3.09 mₑ. At the edge's own wavevector, the next band of its spin lies 0.85 eV higher. Among the states within 0.1 eV of the edge, that vertical distance falls to about 0.43 eV.", "The gap of these bands, 0.49 eV, is well under HSE06's, 1.37, but HSE06 can overstate the gaps of such compounds, so either may be the nearer.", "The real crystal may be a metal, without these band edges.", "The magnetic cell is twice as large as the crystal's primitive cell. That folds the bands, so the next band can be the same one, brought from another wavevector.", "The remaining notes are on the crystal's structure and ground state.", "The crystal's relaxation moved far from the starting structure."], "on_the_method": {"known_error": "We have no test on magnets or on bands as narrow as its holes', whose masses depend strongly on the functional and the U, and whose real carriers often hop as small polarons."}}, "run_times": {"this_property": ["r²SCAN+U single point with band energies, 7 runs (36 atoms, 100 k-points, spin-polarised): from 43 s (bands at 1 k-point) to 7.2 min (bands at 320 k-points) on 16 vCPUs (AMD EPYC), summing to 33 min.", "BoltzTraP2, band interpolation and Boltzmann transport (36 atoms, 14 bands, 791 irreducible k-points): 26 s on 4 vCPUs (AMD EPYC).", "Together these used 8.7 vCPU-hours."]}}